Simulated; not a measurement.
{"formula": "Ba2NiIrSi2", "space_group": "P-4m2", "property": "Bader charges", "method": {"name": "r²SCAN+rVV10, with Bader's analysis of the density", "program": "our DFT code", "known_error": "In our tests on over 100 crystals, our DFT code's and VASP's mean charges of an element differed by 0.01 e in the median, and by about 0.3 e at most, in perchlorates, where our DFT code's match a calculation with all the electrons."}, "notes": ["A Bader charge is not an oxidation state: in a salt it's usually smaller, and in an alloy it also counts how the atoms share the space.", "Our own script averages the atoms' charges, and gives any maximum of the density on a bond between two like atoms of a non-metal or metalloid to those atoms.", "Electrons between the atoms, as in an electride, count as an atom's unless the density has a maximum there.", "The values leave out spin–orbit coupling."], "values": {"mean_charges_e": {"Ba": 0.93, "Ni": -0.25, "Ir": -1.96, "Si": 0.18}, "mean_basin_volumes_Å3": {"Ba": 38.8, "Ni": 13.8, "Ir": 24.5, "Si": 22.2}}, "structure": {"cell": {"a": 3.964, "c": 10.193}, "sites": [["Ba", "2g", 0, 0.5, 0.2952], ["Ni", "1a", 0, 0, 0], ["Ir", "1b", 0.5, 0.5, 0], ["Si", "2g", 0, 0.5, 0.8773]], "relaxed_in": "r²SCAN+rVV10", "starting_structure": "a calculated one from the Open Quantum Materials Database"}, "ground_state": {"method": "r²SCAN+rVV10", "program": "our DFT code", "energy_above_hull_meV_per_atom": 21, "magnetic_order": "none"}, "run_times": {"this_property": ["Our DFT code, r²SCAN+rVV10 single point with Bader charges (6 atoms, 800 k-points): 36 s on 4 vCPUs (AMD EPYC)."]}}